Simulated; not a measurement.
{"formula": "NiO", "space_group": "Fm-3m", "property": "the band gap in the modified Becke–Johnson potential, a semilocal stand-in for a hybrid", "method": {"name": "the mBJ potential, starting from the crystal as relaxed in r²SCAN+U (U = 2.4 eV on Ni)", "program": "VASP 6.6.1", "run_in": "mBJ", "in_general": "Tran and Blaha's potential (2009) is made for gaps. It is self-consistent on the ground state's structure and magnetic order, without spin–orbit coupling. In our tests against measured gaps, it erred by 0.2 eV without bias for 29 common s–p semiconductors, where r²SCAN was 0.55 too low. mBJ averaged 0.7 too low for wide-gap insulators, 0.4 for empty d shells and 1.3 for copper(I). Open d shells can be far off. VASP gives the potential and its levels, and our own scripts find the band edges.", "caveats": ["The authors of mBJ fitted its two parameters to the measured band gaps of 23 solids, and this crystal may have been among them."]}, "values": {"band_gap_in_mBJ_in_eV": 4.44, "excess_of_the_least_direct_gap_over_the_band_gap_in_mBJ_in_eV": 0.32}, "structure": {"cell": {"a": 4.183}, "sites": [["Ni", "4a", 0, 0, 0], ["O", "4b", 0.5, 0.5, 0.5]], "relaxed_in": "r²SCAN+U (U = 2.4 eV on Ni)", "starting_structure": "a measured one from the Crystallography Open Database"}, "notes_on_the_results": {"notes": ["Band gap in mBJ, by VASP, on the structure and in the magnetic order that r²SCAN+U gave: 4.44 eV, indirect. The least direct gap is 4.76 eV. That is in the zone of the magnetic cell, which is twice as large as the crystal's primitive cell and folds its bands.", "The potential's strength c, which follows from the cell's mean of |∇ρ|/ρ, is 1.42. Becke and Johnson's own potential has c = 1.", "Band gap in r²SCAN+U itself, by our DFT code in the ground state: 3.44 eV, indirect.", "Moments within atomic spheres in mBJ: Ni 1.75 μB (r²SCAN+U has 1.66)."]}, "run_times": {"this_calculation": ["VASP, mBJ ground state and band-edge search, including its r²SCAN start (4 atoms, 256 k-points, spin-polarised): 2.0 min on 16 vCPUs (Intel Xeon)."]}}